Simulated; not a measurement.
{"series": "the reactions of one O vacancy (at O117, a vacancy of O) in a stack of amorphous Al₂O₃ on amorphous InGa₃Zn₂O₈, by the reagent", "what_changes": "the reagent", "about": "These values are gathered from the members' own records, and the series may have further members that aren't given here. A pair of members is compared in the methods that have both. The methods disagree on it if two put it in opposite orders, each by more than any stated margin, and it's otherwise too close to tell if one is within that margin. Signs are counted likewise. A percentage is null where the mean size is within the margin. Agreement between methods doesn't show that they're right.", "quantities": [{"quantity": "the barrier from the start, in eV", "methods_and_checks": [{"for": ["H that leaves", "a proton that strips its H"], "about": "Plane-wave PAW DFT, with waves that fade out about a cutoff of 510 eV and end at 561, the one k-point (¼, ¼, ¼) and 0.01 eV of Gaussian smearing. A learned potential proposed each route, and r²SCAN and HSE06 each relaxed its ends and its elastic band, unless a member's note says otherwise. The other hybrids are single points on HSE06's path, and the other functionals on r²SCAN's. Each member has its own lowest route, so the partner atoms can differ, as well as what the series changes. A route has a start and an end. Each is this route's own local minimum, with the reactants or the products side by side, and their lowest form can lie well under it. Against 10 measured activation energies of H₂'s reaction with dangling bonds and of the H's loss, with zero-point terms, HSE06 was 0.35 eV off on average (16% of their size). That missed our marks, but beat predicting no change between like cases. The others' mean misses were: HISS 0.36 eV (17%), r²SCAN 0.39 eV (18%). At the Si and Ge of a channel, its barriers counted from H₂ in the gas were on average 0.33 eV too low (21%), and its energies to free an H atom 0.48 eV too high (18%). Some of the measured barriers count from H₂ dissolved in the oxide, which could move that first error by 0.1 eV (6%) either way. Those are all in Si, SiGe, SiC or SiO₂, and no other material's, passivant's or step's energy was checked."}, {"for": ["H₂"], "about": "Plane-wave PAW DFT, with waves that fade out about a cutoff of 510 eV and end at 561, the one k-point (¼, ¼, ¼) and 0.01 eV of Gaussian smearing. A learned potential proposed each route, and r²SCAN and HSE06 each relaxed its ends and its elastic band, unless a member's note says otherwise. The other hybrids are single points on HSE06's path, and the other functionals on r²SCAN's. Each member has its own lowest route, so the partner atoms can differ, as well as what the series changes. A route has a start and an end. Each is this route's own local minimum, with the reactants or the products side by side, and their lowest form can lie well under it. A site alone was relaxed once from the clean stack's structure, with no search for lower forms. Against 10 measured activation energies of H₂'s reaction with dangling bonds and of the H's loss, with zero-point terms, HSE06 was 0.35 eV off on average (16% of their size). That missed our marks, but beat predicting no change between like cases. The others' mean misses were: HISS 0.36 eV (17%), r²SCAN 0.39 eV (18%). At the Si and Ge of a channel, its barriers counted from H₂ in the gas were on average 0.33 eV too low (21%), and its energies to free an H atom 0.48 eV too high (18%). Some of the measured barriers count from H₂ dissolved in the oxide, which could move that first error by 0.1 eV (6%) either way. Those are all in Si, SiGe, SiC or SiO₂, and no other material's, passivant's or step's energy was checked."}], "members": [{"member": "H that leaves", "note": "The step is H in the O vacancy → the vacancy + H on a nearby anion, in a cell of charge +1. The two paths differ in whether Ga6–O258 changes, so some of the functionals' spread may come from that.", "HSE06": 1.26, "HISS": 1.51, "r²SCAN": 1.29}, {"member": "H₂", "note": "The step is the O vacancy + H₂ → 2 H on its cations. The two paths differ in whether Ga29–O104, Al150–O236 and Ga3–O103 change, so some of the functionals' spread may come from that.", "HSE06": 0.69, "r²SCAN": 0.57, "r²SCAN+rVV10": 0.57, "RPBE": 0.56}, {"member": "a proton that strips its H", "note": "The step is H in the O vacancy + H on a nearby anion → the vacancy + H₂, in a cell of charge +2. In r²SCAN another route's start, with the reactants placed otherwise, lies 0.17 eV under this one's, so the barrier from there is that much higher.", "HSE06": 1.21, "HISS": 1.24, "r²SCAN": 1.12}]}, {"quantity": "the reverse barrier, in eV", "methods_and_checks": [{"for": ["H that leaves", "a proton that strips its H"], "about": "Plane-wave PAW DFT, with waves that fade out about a cutoff of 510 eV and end at 561, the one k-point (¼, ¼, ¼) and 0.01 eV of Gaussian smearing. A learned potential proposed each route, and r²SCAN and HSE06 each relaxed its ends and its elastic band, unless a member's note says otherwise. The other hybrids are single points on HSE06's path, and the other functionals on r²SCAN's. Each member has its own lowest route, so the partner atoms can differ, as well as what the series changes. A route has a start and an end. Each is this route's own local minimum, with the reactants or the products side by side, and their lowest form can lie well under it. Against 10 measured activation energies of H₂'s reaction with dangling bonds and of the H's loss, with zero-point terms, HSE06 was 0.35 eV off on average (16% of their size). That missed our marks, but beat predicting no change between like cases. The others' mean misses were: HISS 0.36 eV (17%), r²SCAN 0.39 eV (18%). At the Si and Ge of a channel, its barriers counted from H₂ in the gas were on average 0.33 eV too low (21%), and its energies to free an H atom 0.48 eV too high (18%). Some of the measured barriers count from H₂ dissolved in the oxide, which could move that first error by 0.1 eV (6%) either way. Those are all in Si, SiGe, SiC or SiO₂, and no other material's, passivant's or step's energy was checked."}, {"for": ["H₂"], "about": "Plane-wave PAW DFT, with waves that fade out about a cutoff of 510 eV and end at 561, the one k-point (¼, ¼, ¼) and 0.01 eV of Gaussian smearing. A learned potential proposed each route, and r²SCAN and HSE06 each relaxed its ends and its elastic band, unless a member's note says otherwise. The other hybrids are single points on HSE06's path, and the other functionals on r²SCAN's. Each member has its own lowest route, so the partner atoms can differ, as well as what the series changes. A route has a start and an end. Each is this route's own local minimum, with the reactants or the products side by side, and their lowest form can lie well under it. A site alone was relaxed once from the clean stack's structure, with no search for lower forms. Against 10 measured activation energies of H₂'s reaction with dangling bonds and of the H's loss, with zero-point terms, HSE06 was 0.35 eV off on average (16% of their size). That missed our marks, but beat predicting no change between like cases. The others' mean misses were: HISS 0.36 eV (17%), r²SCAN 0.39 eV (18%). At the Si and Ge of a channel, its barriers counted from H₂ in the gas were on average 0.33 eV too low (21%), and its energies to free an H atom 0.48 eV too high (18%). Some of the measured barriers count from H₂ dissolved in the oxide, which could move that first error by 0.1 eV (6%) either way. Those are all in Si, SiGe, SiC or SiO₂, and no other material's, passivant's or step's energy was checked."}], "members": [{"member": "H that leaves", "note": "The step is H in the O vacancy → the vacancy + H on a nearby anion, in a cell of charge +1. The two paths differ in whether Ga6–O258 changes, so some of the functionals' spread may come from that.", "HSE06": 0.73, "HISS": 0.77, "r²SCAN": 0.69}, {"member": "H₂", "note": "The step is the O vacancy + H₂ → 2 H on its cations. The two paths differ in whether Ga29–O104, Al150–O236 and Ga3–O103 change, so some of the functionals' spread may come from that.", "HSE06": 1.66, "HISS": 2.04, "r²SCAN": 1.44, "r²SCAN+rVV10": 1.4, "RPBE": 0.99}, {"member": "a proton that strips its H", "note": "The step is H in the O vacancy + H on a nearby anion → the vacancy + H₂, in a cell of charge +2. In r²SCAN another route's start, with the reactants placed otherwise, lies 0.17 eV under this one's, so the barrier from there is that much higher.", "HSE06": 0.43, "HISS": 0.45}]}, {"quantity": "the reaction energy, in eV", "methods_and_checks": [{"for": ["H that leaves", "a proton that strips its H"], "about": "Plane-wave PAW DFT, with waves that fade out about a cutoff of 510 eV and end at 561, the one k-point (¼, ¼, ¼) and 0.01 eV of Gaussian smearing. A learned potential proposed each route, and r²SCAN and HSE06 each relaxed its ends and its elastic band, unless a member's note says otherwise. The other hybrids are single points on HSE06's path, and the other functionals on r²SCAN's. Each member has its own lowest route, so the partner atoms can differ, as well as what the series changes. A route has a start and an end. Each is this route's own local minimum, with the reactants or the products side by side, and their lowest form can lie well under it. Against 10 measured activation energies of H₂'s reaction with dangling bonds and of the H's loss, with zero-point terms, HSE06 was 0.35 eV off on average (16% of their size). That missed our marks, but beat predicting no change between like cases. The others' mean misses were: HISS 0.36 eV (17%), r²SCAN 0.39 eV (18%). At the Si and Ge of a channel, its barriers counted from H₂ in the gas were on average 0.33 eV too low (21%), and its energies to free an H atom 0.48 eV too high (18%). Some of the measured barriers count from H₂ dissolved in the oxide, which could move that first error by 0.1 eV (6%) either way. Those are all in Si, SiGe, SiC or SiO₂, and no other material's, passivant's or step's energy was checked."}, {"for": ["H₂"], "about": "Plane-wave PAW DFT, with waves that fade out about a cutoff of 510 eV and end at 561, the one k-point (¼, ¼, ¼) and 0.01 eV of Gaussian smearing. A learned potential proposed each route, and r²SCAN and HSE06 each relaxed its ends and its elastic band, unless a member's note says otherwise. The other hybrids are single points on HSE06's path, and the other functionals on r²SCAN's. Each member has its own lowest route, so the partner atoms can differ, as well as what the series changes. A route has a start and an end. Each is this route's own local minimum, with the reactants or the products side by side, and their lowest form can lie well under it. A site alone was relaxed once from the clean stack's structure, with no search for lower forms. Against 10 measured activation energies of H₂'s reaction with dangling bonds and of the H's loss, with zero-point terms, HSE06 was 0.35 eV off on average (16% of their size). That missed our marks, but beat predicting no change between like cases. The others' mean misses were: HISS 0.36 eV (17%), r²SCAN 0.39 eV (18%). At the Si and Ge of a channel, its barriers counted from H₂ in the gas were on average 0.33 eV too low (21%), and its energies to free an H atom 0.48 eV too high (18%). Some of the measured barriers count from H₂ dissolved in the oxide, which could move that first error by 0.1 eV (6%) either way. Those are all in Si, SiGe, SiC or SiO₂, and no other material's, passivant's or step's energy was checked."}], "members": [{"member": "H that leaves", "note": "The step is H in the O vacancy → the vacancy + H on a nearby anion, in a cell of charge +1. The two paths differ in whether Ga6–O258 changes, so some of the functionals' spread may come from that.", "HSE06": 0.53, "HISS": 0.74, "r²SCAN": 0.6}, {"member": "H₂", "note": "The step is the O vacancy + H₂ → 2 H on its cations. The two paths differ in whether Ga29–O104, Al150–O236 and Ga3–O103 change, so some of the functionals' spread may come from that.", "HSE06": -0.98, "HISS": -1.26, "r²SCAN": -0.86, "r²SCAN+rVV10": -0.83, "RPBE": -0.43}, {"member": "a proton that strips its H", "note": "The step is H in the O vacancy + H on a nearby anion → the vacancy + H₂, in a cell of charge +2. In r²SCAN another route's start, with the reactants placed otherwise, lies 0.17 eV under this one's, so the barrier from there is that much higher.", "r²SCAN": 0.66}]}]}